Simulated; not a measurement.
{"formula": "HfPdSi", "space_group": "Pnma", "property": "Seebeck coefficient against doping and temperature", "of": {"carriers": "holes"}, "method": {"name": "Boltzmann equation at a constant relaxation time, on HSE06's bands with spin–orbit coupling, as our own script fitted them to its levels and r²SCAN's", "program": "The DFT code and BoltzTraP2 26.3.1", "known_error": "In our tests on five undoped semimetals at 300 K, it had the wrong sign in two, and missed the measured coefficients by 8 to 79 μV/K, while it gave another, Fe₂VAl, a false gap of about 1 eV. In later tests with the DFT code on ScAs and WSi₂, whose bands overlap by over 1 eV, it had the right signs, and missed their small coefficients by up to 7 μV/K. Our only test on a doped crystal whose bands overlap by over 0.1 eV in r²SCAN was Cu₃SbSe₄, which is really a semiconductor, and there it missed measured coefficients by up to 370 μV/K."}, "notes": ["BoltzTraP2 interpolated the bands from 667 k-points that symmetry leaves distinct, and misses further points near the edges by about 3 meV.", "Each mass is that of one parabolic band with as many holes and the same conductivity or Seebeck coefficient. Those are of the holes alone, and count the undoped crystal's own among them.", "The values without an axis are for grains of all orientations side by side.", "While one sign of carrier conducts, the coefficient depends on how the relaxation time changes with energy, and not on its length. The second set of values has scattering in proportion to the density of states, which in doped crystals missed measurements by more, nearly always falling short, and sometimes had the wrong sign. Among undoped semimetals it had the measured sign in CoSi, NbP, NbAs, TaAs and ScAs, but on r²SCAN's bands not in Fe₂VAl.", "Doping only moves the Fermi level in the static crystal's bands, which is crude at 10²¹ per cm³. Phonon drag and polarons are left out, and whether the crystal can be so doped or so heated isn't calculated."], "caution": "Some of these results are doubtful; see the notes after them.", "structure": {"cell": {"a": 6.572, "b": 3.869, "c": 7.563}, "sites": [["Hf", "4c", 0.0274, 0.25, 0.1792], ["Pd", "4c", 0.1425, 0.25, 0.5621], ["Si", "4c", 0.2587, 0.25, 0.876]], "relaxed_in": "r²SCAN", "starting_structure": "a measured one from the Crystallography Open Database"}, "values": {"net_doping_per_cm3": [1e+18, 1e+19, 1e+20, 1e+21], "seebeck_coefficient_microvolt_per_K": {"300 K": [3, 4, 16, 41], "600 K": [-1, 1, 18, 60], "900 K": [-7, -5, 9, 66]}, "seebeck_coefficient_with_scattering_by_density_of_states_microvolt_per_K": {"300 K": [-12, -12, -14, -9], "600 K": [-27, -28, -30, -29], "900 K": [-32, -32, -35, -40]}, "seebeck_coefficient_by_axis_microvolt_per_K": {"a": {"300 K": [22, 23, 28, 39], "600 K": [38, 40, 50, 59], "900 K": [37, 38, 50, 69]}, "b": {"300 K": [-16, -15, -8, 47], "600 K": [-28, -27, -15, 62], "900 K": [-30, -29, -18, 63]}, "c": {"300 K": [14, 18, 40, 37], "600 K": [1, 4, 33, 60], "900 K": [-14, -12, 7, 65]}}, "conductivity_over_relaxation_time_1e18_per_ohm_m_s": {"300 K": [23, 23, 25, 52], "600 K": [27, 27, 28, 49], "900 K": [33, 33, 33, 48]}, "conductivity_over_relaxation_time_by_axis_1e18_per_ohm_m_s": {"a": {"300 K": [23, 23, 26, 60], "600 K": [25, 25, 27, 56], "900 K": [29, 29, 30, 52]}, "b": {"300 K": [34, 33, 32, 49], "600 K": [38, 38, 36, 49], "900 K": [45, 45, 43, 51]}, "c": {"300 K": [14, 14, 16, 47], "600 K": [19, 19, 20, 43], "900 K": [26, 26, 26, 40]}}, "undoped_seebeck_coefficient_microvolt_per_K": {"300 K": 2, "600 K": -1, "900 K": -7}, "undoped_seebeck_coefficient_with_scattering_by_density_of_states_microvolt_per_K": {"300 K": -12, "600 K": -27, "900 K": -32}, "undoped_seebeck_coefficient_by_axis_microvolt_per_K": {"a": {"300 K": 22, "600 K": 38, "900 K": 37}, "b": {"300 K": -16, "600 K": -28, "900 K": -30}, "c": {"300 K": 14, "600 K": 1, "900 K": -14}}, "undoped_conductivity_over_relaxation_time_1e18_per_ohm_m_s": {"300 K": 23, "600 K": 27, "900 K": 33}, "undoped_conductivity_over_relaxation_time_by_axis_1e18_per_ohm_m_s": {"a": {"300 K": 23, "600 K": 25, "900 K": 29}, "b": {"300 K": 34, "600 K": 38, "900 K": 45}, "c": {"300 K": 14, "600 K": 19, "900 K": 26}}, "undoped_carriers_of_each_sign_per_cm3": {"300 K": 9.9e+19, "600 K": 1.4e+20, "900 K": 2.2e+20}, "fermi_level_below_the_valence_band_top_eV": {"300 K": [0.18, 0.19, 0.22, 0.38], "600 K": [0.17, 0.18, 0.2, 0.36], "900 K": [0.16, 0.16, 0.18, 0.34]}, "conductivity_mass_in_electron_masses": {"300 K": [0.25, 0.25, 0.28, 0.55], "600 K": [0.31, 0.32, 0.35, 0.6], "900 K": [0.43, 0.43, 0.46, 0.68]}, "seebeck_mass_in_electron_masses": {"300 K": [0.53, 0.54, 0.62, 1.4], "600 K": [0.68, 0.69, 0.77, 1.2], "900 K": [0.87, 0.87, 0.92, 1.2]}, "highest_power_factor_over_relaxation_time_1e10_W_per_m_K2_s": {"300 K": 9.0, "600 K": 18, "900 K": 20}, "doping_at_that_power_factor_per_cm3": {"300 K": 9e+20, "600 K": 1e+21, "900 K": 1e+21}, "seebeck_coefficient_at_that_power_factor_microvolt_per_K": {"300 K": 44, "600 K": 60, "900 K": 66}, "overlap_of_these_bands_eV": 0.34}, "ground_state": {"method": "r²SCAN", "program": "dft", "energy_above_hull_meV_per_atom": 0, "magnetic_order": "none"}, "notes_on_the_results": {"notes": ["The bands are r²SCAN's, corrected by a fit to HSE06's own levels at 42 k-points. Near the edges the fit misses a point that is left out of it by about 6 meV, on average.", "The bands have an overlap of 0.34 eV, against an overlap of 0.32 eV in r²SCAN with spin–orbit coupling. A narrow gap or an overlap can change much with the method, and these results with it.", "Within 0.3 eV of their top, the valence bands have maxima at a point near k = (0.45, 0, 0) (2 valleys) and at a point near k = (0.03, 0, 0.38) (2 valleys, 0.14 eV lower). Here k is in the reciprocal axes of the conventional cell. Valleys with a barrier of under 15 meV between them count as one.", "If the real crystal has a gap, even HSE06 may leave it too narrow or closed, since the structure was relaxed without one, which can move the bonds that set it.", "The undoped crystal's own electrons and holes change the coefficient by 10 μV/K or more up to 10²⁰ per cm³ at 300 K, up to 10²¹ at 600 K and up to 10²¹ at 900 K, and the second set's often at heavier doping and lower temperature too. Those values, of which some even have their sign reversed, hang on the overlap, and on giving electrons and holes the same relaxation time.", "The undoped values hang on the overlap, and the coefficient above all on the assumption that electrons and holes have the same relaxation time. At 300 K the two sets disagree even in its sign, so the bands alone don't settle it.", "The highest power factor is sought among the dopings of 10¹⁷ to 10²¹ per cm³ that give the coefficient the carriers' own sign, and leave the Fermi level within 0.5 eV of the overlap. At 600 and 900 K it is still rising at one of those limits. At 300, 600 and 900 K its coefficient is under 100 μV/K in size, so the carriers' own conduction of heat would leave a poor thermoelectric.", "The remaining notes are on the crystal's structure and ground state.", "Learned potentials relaxed some other structures of this formula and put them higher, and DFT didn't calculate them, so one may still be lower."]}, "run_times": {"this_property": ["r²SCAN+SOC single point with band energies, 13 runs (12 atoms, 280 k-points): from 32 s (bands at 64 k-points) to 55 s (bands at 63 k-points) on 16 vCPUs (AMD EPYC), summing to 9.7 min.", "Gaussian-process model of a hybrid's correction to the bands, 3 runs: 2 to 3 s each on 4 vCPUs (AMD EPYC), summing to 8 s.", "HSE06+SOC single point with band energies, 4 runs (12 atoms, 45 k-points, bands at 6 k-points, light settings): 1.7 to 2.2 min each on 32 vCPUs (AMD EPYC), summing to 7.3 min.", "HSE06+SOC single point with band energies (12 atoms, 45 k-points, bands at 6 k-points, light settings): 2.3 min on 32 vCPUs (AMD EPYC).", "r²SCAN+SOC single point with band energies, 2 runs (12 atoms, 280 k-points): 33 s (bands at 25 k-points) and 39 s (bands at 41 k-points) on 16 vCPUs (AMD EPYC).", "BoltzTraP2, band interpolation and Boltzmann transport (12 atoms, 10 bands, 667 irreducible k-points): 27 s on 4 vCPUs (AMD EPYC).", "BoltzTraP2, band interpolation and search for valleys (12 atoms, 10 bands, 667 irreducible k-points): 22 s on 4 vCPUs (AMD EPYC).", "Together these used 8.1 vCPU-hours."]}}